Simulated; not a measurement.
{"material": "amorphous Nb₇₀Si₂₂Ta₈ oxide", "nominal_atomic_percent": {"Nb": 20.65, "O": 70.5, "Si": 6.49, "Ta": 2.36}, "how_its_cells_were_made": "The learned potential PET-MAD-S 1.6 cooled 6 melts of about 100 atoms (starting temperature 3400 to 4000 K) at 75 to 89 K/ps, with its pressure corrected to DFT's, to 45% of their starting temperature, and then to 300 K in a few ps. VASP, in r²SCAN+rVV10 without spin, then relaxed each glass's atoms and volume at 0 K. Springs kept the hot anions from pairing. So fast a quench leaves more disorder than a real glass has, and the composition may really crystallise or unmix.", "cell": "Number 5 of 6. One cell's values scatter about the glass's.", "atoms_in_the_cell": {"Nb": 21, "O": 72, "Si": 6, "Ta": 3}, "structure": {"method": "A learned potential's quench, last relaxed in r²SCAN+rVV10 by our DFT code.", "cubic_cell_side_angstrom": 11.429, "positions_angstrom": {"Nb": [[7.95, 4.94, 10.69], [2.3, 11.04, 3.91], [5.57, 0.88, 7.03], [0.74, 9.81, 8.92], [9.12, 1.59, 7.84], [6.64, 10.52, 4.03], [10.82, 4.24, 2.87], [4.48, 1.57, 1.78], [9.19, 9.08, 1.85], [0.56, 6.08, 9.09], [0.42, 3.71, 6.43], [1.4, 0.53, 0.38], [9.9, 10.0, 5.67], [7.7, 7.78, 6.47], [10.42, 0.76, 2.56], [4.24, 8.97, 6.9], [3.0, 4.91, 2.87], [4.11, 3.64, 6.2], [6.75, 4.37, 7.72], [2.21, 0.19, 6.93], [11.0, 2.95, 10.82]], "O": [[9.5, 11.31, 6.89], [9.91, 1.73, 9.47], [7.76, 8.56, 8.31], [3.59, 1.09, 7.7], [1.66, 9.36, 3.62], [4.6, 6.05, 10.25], [7.97, 9.54, 5.18], [9.58, 8.26, 6.44], [9.44, 4.1, 10.1], [10.3, 8.6, 3.37], [0.84, 8.17, 1.34], [1.08, 0.41, 2.4], [3.33, 10.55, 5.6], [2.35, 10.25, 0.64], [1.44, 4.1, 2.44], [5.19, 10.53, 7.57], [5.82, 8.24, 6.18], [4.48, 2.02, 5.5], [11.11, 6.1, 2.64], [10.44, 6.99, 9.7], [8.85, 9.06, 11.32], [7.35, 6.11, 7.56], [6.25, 4.35, 5.72], [3.95, 3.0, 2.66], [3.32, 7.8, 0.42], [0.29, 4.4, 4.81], [0.61, 10.95, 10.44], [3.68, 4.67, 4.71], [6.29, 5.9, 3.11], [10.93, 2.35, 3.37], [5.27, 9.52, 3.9], [11.04, 1.46, 0.69], [2.52, 9.92, 7.96], [2.25, 3.37, 6.76], [1.41, 8.49, 10.23], [1.18, 2.14, 10.46], [10.32, 9.52, 8.89], [7.02, 3.13, 3.38], [8.3, 3.34, 7.44], [10.44, 3.86, 1.07], [10.35, 10.53, 1.5], [7.3, 1.01, 8.01], [5.81, 7.15, 0.85], [10.61, 2.36, 6.73], [0.52, 7.24, 5.11], [0.73, 7.84, 7.82], [10.06, 11.2, 4.16], [6.62, 4.19, 9.63], [6.48, 0.37, 5.5], [6.18, 2.21, 1.02], [7.46, 5.0, 1.08], [0.7, 0.18, 8.02], [3.74, 0.16, 2.9], [2.43, 5.97, 8.81], [3.19, 1.32, 0.45], [2.31, 6.59, 3.15], [0.41, 9.67, 6.09], [3.93, 5.35, 1.26], [1.52, 0.82, 5.2], [7.97, 6.68, 10.26], [9.16, 4.52, 3.76], [7.8, 10.04, 2.5], [7.93, 6.46, 5.15], [8.66, 1.43, 2.08], [2.75, 8.07, 6.1], [5.47, 2.83, 7.59], [4.3, 7.78, 8.36], [0.5, 4.69, 10.31], [6.2, 0.7, 2.87], [8.25, 7.34, 1.93], [11.36, 5.11, 7.61], [4.66, 5.18, 7.69]], "Si": [[6.96, 6.44, 1.72], [7.15, 1.93, 2.31], [4.37, 6.6, 0.33], [1.12, 8.16, 6.28], [4.02, 6.23, 8.76], [1.98, 8.7, 0.33]], "Ta": [[7.34, 4.83, 4.24], [0.61, 7.64, 3.21], [9.04, 8.29, 9.66]]}}, "density": {"method": "The volume that VASP's r²SCAN+rVV10 gave after the learned potential's quench.", "known_error": "It was 4% from the measured density (root mean square) in 45 oxide glasses and dense films.", "g_per_cm3": 4.24}, "thermal_conductivity": {"method": "Calculated by the harmonic theory of Allen and Feldman, in r²SCAN+rVV10 without spin, by our plane-wave PAW DFT code. That relaxed the cell's atoms again at its volume, to 0.003 eV/Å, and found its force constants by perturbation theory, at 500 eV and Γ. They were interpolated to 4×4×4 wavevectors, with the long-ranged forces of the Born charges. A mode's diffusivity sums its couplings to the others by the heat flux, and we gave that sum's delta function a Gaussian's standard deviation of 1.1 meV, which is four spacings of the lower half of the modes. The modes have Bose–Einstein statistics, and the structure is frozen at every temperature. Anharmonicity, the long free paths of sound waves, any electrons' heat and a film's interfaces are left out.", "known_error": "It usually reads low, and it failed its check on films. For about 55 bulk oxide glasses at room temperature, it gave a median 0.8 of the measured value, and 0.65 to 1.1 for eight in ten. About a quarter of those were measured as diffusivities, which we multiplied by our own heat capacities. For 19 oxide and nitride films the median was 0.8 too, but that range was 0.5 to 1.6, and it predicted the changes between one laboratory's films no better than assuming none. In–Zn and In–Ga–Zn oxides read 0.45 to 0.75, and no oxide of Hf or Zr could be checked. Other temperatures are nearly unchecked, and the cold values can be much lower still, as Si₃N₄'s was at 100 K.", "cautions": ["Some of these results are doubtful; see the notes after them."], "at_300_k_w_per_m_k": 0.744, "along_x_y_and_z_at_300_k_w_per_m_k": [0.764, 0.778, 0.689], "by_temperature_w_per_m_k": {"100 K": 0.385, "150 K": 0.522, "200 K": 0.619, "250 K": 0.69, "300 K": 0.744, "400 K": 0.816, "500 K": 0.859, "600 K": 0.886}, "notes_on_the_results": {"cautions": ["In this cell, some interpolated modes away from Γ are imaginary, and are left out."]}}, "dielectric_response": {"method": "Perturbation theory in r²SCAN+rVV10 by our DFT code, on a shifted 2×2×2 mesh, with the ions' part from the harmonic modes at Γ. One soft mode can dominate that part in a cell.", "known_error": "These weren't themselves checked against measurements. In 356 oxide cells both constants were a median 2% above those of a method in VASP, whose static constant erred by about 25% against measured oxides. That one was 1.6 to 1.8 times too high for five of nine films with much La or Zr, and only 0.4 to 0.6 of the four highest measured constants, those of Nb₂O₅, SrTa₂O₆, LaLuO₃ and a bismuth borate.", "electronic_dielectric_constant": 4.09, "static_dielectric_constant": 21.1, "mean_born_charges_e": {"Nb": 6.17, "O": -2.41, "Si": 3.99, "Ta": 6.75}}, "run_times": ["r²SCAN+rVV10 relaxation, perturbation theory with a field and Allen–Feldman sums in our DFT code (102 atoms): 581 s on 16 vCPUs (AMD EPYC)."]}